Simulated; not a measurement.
{"formula": "Sc4Hf3O12", "space_group": "P-1", "property": "dielectric response", "method": {"name": "r²SCAN perturbation theory, at 0 K", "program": "dft", "known_error": "In our tests against measurements, in r²SCAN, electronic permittivities under 5, in transition metals' compounds, were typically 10% off (4 crystals), and static ones from 20 to 40 were 16% off (20, mostly measured at room temperature)."}, "notes": ["The indices and the reflectance, at normal incidence, hold well below the gap and above the vibrations, and the polarisability is by Clausius and Mossotti's relation. A single permittivity is a mean over directions, and the single index and the reflectance follow from the mean electronic permittivity. The principal indices are listed lowest first, and the birefringence is their spread.", "Tensors have x along a and y in the plane of a and b, and a Born tensor is that of the atom at its site's listed position, with a row for each direction of the field. An element's sites are numbered in the structure's order.", "The listed frequencies are harmonic, at Γ and transverse, with each degenerate set given once. Stability away from Γ wasn't calculated.", "The values leave out spin–orbit coupling.", "The remaining notes are on the crystal's structure and ground state.", "The gap in r²SCAN is typically 20 to 30% too narrow, by our tests."], "values": {"static_permittivity": 23.6, "electronic_permittivity": 4.47, "ionic_permittivity": 19.1, "refractive_index": 2.11, "principal_refractive_indices": [2.095, 2.118, 2.127], "birefringence": 0.032, "reflectance_below_the_gap": 0.128, "electronic_polarisability_Å3_per_formula_unit": 28.2, "static_permittivity_tensor": [[23.2, -0.1, -0.5], [-0.1, 24.2, -0.5], [-0.5, -0.5, 23.5]], "electronic_permittivity_tensor": [[4.47, -0.02, -0.03], [-0.02, 4.48, -0.06], [-0.03, -0.06, 4.45]], "born_charges_e": [{"site": "Sc1", "mean": 3.89, "tensor": [[3.74, 0.24, 0.04], [0.26, 4.24, -0.07], [-0.05, -0.02, 3.69]]}, {"site": "Sc2", "mean": 3.86, "tensor": [[3.8, -0.04, -0.12], [0.14, 3.74, 0.16], [-0.21, 0.18, 4.05]]}, {"site": "Sc3", "mean": 3.87, "tensor": [[3.67, -0.27, -0.22], [-0.16, 3.72, 0.34], [-0.24, 0.3, 4.22]]}, {"site": "Sc4", "mean": 3.85, "tensor": [[4.03, -0.14, 0.34], [-0.05, 3.73, -0.17], [0.32, -0.02, 3.79]]}, {"site": "Hf1", "mean": 5.01, "tensor": [[4.87, 0.44, 0.08], [0.38, 5.29, -0.16], [-0.11, -0.12, 4.87]]}, {"site": "Hf2", "mean": 4.99, "tensor": [[5.11, -0.22, 0.41], [-0.18, 4.87, -0.12], [0.48, 0.02, 5.0]]}, {"site": "Hf3", "mean": 5.42, "tensor": [[5.68, -0.17, -0.75], [-0.53, 5.43, -0.43], [-0.42, -0.82, 5.15]]}, {"site": "O1", "mean": -2.56, "tensor": [[-2.21, 0.46, -0.06], [0.44, -3.08, 0.48], [-0.13, 0.35, -2.39]]}, {"site": "O2", "mean": -2.58, "tensor": [[-2.86, 0.26, 0.49], [0.1, -2.6, 0.03], [0.51, 0.15, -2.29]]}, {"site": "O3", "mean": -2.59, "tensor": [[-3.18, 0.46, 0.38], [0.32, -2.43, -0.11], [0.35, -0.03, -2.14]]}, {"site": "O4", "mean": -2.56, "tensor": [[-2.32, 0.23, -0.14], [0.17, -2.89, 0.18], [-0.26, 0.03, -2.47]]}, {"site": "O5", "mean": -2.58, "tensor": [[-2.96, 0.17, -0.37], [0.13, -2.43, -0.07], [-0.48, -0.01, -2.34]]}, {"site": "O6", "mean": -2.6, "tensor": [[-3.19, -0.02, -0.76], [-0.04, -2.47, -0.13], [-0.81, -0.08, -2.15]]}, {"site": "O7", "mean": -2.55, "tensor": [[-2.45, -0.3, 0.07], [-0.18, -2.38, 0.24], [0.23, 0.19, -2.82]]}, {"site": "O8", "mean": -2.58, "tensor": [[-2.65, -0.09, 0.1], [0.02, -2.51, 0.57], [0.27, 0.59, -2.6]]}, {"site": "O9", "mean": -2.58, "tensor": [[-1.92, -0.52, 0.04], [-0.51, -3.3, 0.06], [0.02, 0.01, -2.51]]}, {"site": "O10", "mean": -2.56, "tensor": [[-1.86, -0.51, 0.23], [-0.43, -3.03, 0.2], [0.18, 0.11, -2.8]]}, {"site": "O11", "mean": -2.54, "tensor": [[-2.86, 0.09, 0.19], [0.13, -1.78, -0.47], [0.26, -0.41, -2.98]]}, {"site": "O12", "mean": -2.61, "tensor": [[-2.45, -0.08, 0.06], [-0.01, -2.12, -0.54], [0.08, -0.43, -3.27]]}], "infrared_active_frequencies_cm-1": [86, 87, 112, 118, 131, 142, 146, 151, 159, 170, 187, 194, 219, 227, 237, 241, 277, 287, 294, 304, 315, 319, 328, 342, 347, 356, 369, 373, 377, 387, 392, 403, 407, 408, 426, 430, 437, 443, 453, 466, 495, 528, 543, 553, 558, 571, 597, 600, 603, 619, 657, 680, 692, 763], "permittivity_that_each_adds": [0.15, 0.53, 0.44, 1.15, 0.71, 1.38, 0.45, 0.51, 0.78, 1.03, 0.26, 0.66, 0.72, 0.3, 0.32, 0.7, 0.12, 0.28, 1.45, 0.22, 0.19, 0.39, 0.08, 0.06, 0.16, 0.07, 1.0, 1.41, 0.03, 0.44, 0.15, 0.39, 0.65, 0.67, 0.19, 0.28, 0.29, 0.15, 0.07, 0.01, 0.02, 0.02, 0.03, 0.02, 0.0, 0.01, 0.06, 0.03, 0.01, 0.07, 0.03, 0.02, 0.0, 0.0], "other_optical_frequencies_cm-1": [84, 88, 99, 117, 119, 134, 140, 149, 152, 162, 175, 180, 199, 209, 219, 246, 254, 257, 280, 288, 293, 296, 309, 320, 324, 328, 338, 346, 355, 359, 363, 374, 388, 394, 413, 423, 432, 443, 451, 463, 481, 505, 510, 514, 528, 535, 551, 569, 585, 587, 597, 622, 664, 678, 693, 717, 755], "highest_polar_longitudinal_frequency_cm-1": 764}, "structure": {"cell": {"a": 6.156, "b": 6.152, "c": 12.214, "alpha": 99.41, "beta": 99.34, "gamma": 99.7}, "sites": [["Sc", "2i", 0.1051, 0.1363, 0.4059], ["Sc", "2i", 0.1786, 0.3945, 0.6814], ["Sc", "2i", 0.1873, 0.3926, 0.1798], ["Sc", "2i", 0.3585, 0.6789, 0.9456], ["Hf", "2i", 0.1112, 0.1402, 0.9058], ["Hf", "2i", 0.3579, 0.6827, 0.4442], ["Hf", "2i", 0.496, 0.9945, 0.7509], ["O", "2i", 0.0702, 0.4188, 0.8405], ["O", "2i", 0.0814, 0.8247, 0.9639], ["O", "2i", 0.084, 0.8217, 0.4634], ["O", "2i", 0.0848, 0.4222, 0.3415], ["O", "2i", 0.1743, 0.0621, 0.7116], ["O", "2i", 0.1828, 0.0558, 0.2004], ["O", "2i", 0.3179, 0.4151, 0.0374], ["O", "2i", 0.3241, 0.4266, 0.5403], ["O", "2i", 0.4022, 0.6765, 0.7783], ["O", "2i", 0.4069, 0.6833, 0.2817], ["O", "2i", 0.4396, 0.0953, 0.911], ["O", "2i", 0.4445, 0.0917, 0.4118]], "relaxed_in": "r²SCAN", "starting_structure": "a calculated one from the Materials Project"}, "ground_state": {"method": "r²SCAN", "program": "dft", "energy_above_hull_meV_per_atom": 15, "magnetic_order": "none"}, "notes_on_the_results": {"notes": ["Of the 19.1 that the ions add to the mean permittivity, 1.45 comes from the vibration at 294 cm⁻¹ (kinetic energy 49% Sc, 35% O and 16% Hf). The lowest vibration that adds 0.1 or more is at 86 cm⁻¹ (73% Hf, 14% O and 13% Sc), and adds 0.15. The polar vibrations' mean frequency, weighted by what each adds and taken over inverse squares, is 185 cm⁻¹.", "The lowest optical vibration's kinetic energy is 75% Hf, 13% Sc and 12% O, and the highest one's 96% O.", "The structure's symmetry forbids piezoelectricity."]}, "run_times": {"this_property": ["r²SCAN DFPT Γ-point phonons, permittivity and Born charges with their ground state (38 atoms, 24 k-points, further k-points of its own for the field's response): 4.1 min on 16 vCPUs (AMD EPYC)."]}}